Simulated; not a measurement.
{"material": "Ru2B3", "structure_type": "space group P6_3/mmc", "space_group": "P6_3/mmc (194)", "method": "Plane-wave PAW DFT, on a perfect, fully ordered crystal. r²SCAN, PBEsol and RPBE each relaxed it at 0 K within its space group, and searched its primitive cell for a lower electronic or magnetic state. Each keeps its own lattice. The main method is r²SCAN, whose lattice and moments any further method takes, with no such search. Spin–orbit coupling is left out unless it's named. Each film or square line is a flawless single crystal at 295 K, with the bulk's bands, and with walls that are assumed to scatter every electron diffusely. Grain boundaries, liners, surface states and confinement are left out, so the narrowest widths only show that model's limit. It's solved in the relaxation-time approximation, in which each state takes the transport time of the nearest patch of the Fermi surface in the bulk's full Boltzmann solution for scattering by phonons. A mean is over 192 evenly spread orientations, as for long grains in series.", "lab_check": "This model passed its lab check on elemental metals' films. With diffuse faces the main method differed from 16 measured rises in resistivity of thin single-crystal films, of 6 elemental metals and nearly all from one laboratory, by 39% on average (12 too low), where our limit for passing is 50%, and gave about half of the one magnet's. It differed from 12 less certain values by a factor of 1.5 on average. An earlier study of this model missed a stricter limit on more films. Lines are unchecked. No compound has a firm check.", "conventional_cell_by_method": {"r²SCAN": {"a_A": 2.909, "c_A": 12.7621}, "PBEsol": {"a_A": 2.8925, "c_A": 12.7397}, "RPBE": {"a_A": 2.9325, "c_A": 12.8669}}, "primitive_cell_in_r²SCAN": {"vectors_A": [[2.909, 0.0, 0.0], [-1.4545, 2.5193, 0.0], [0.0, 0.0, 12.7621]], "fractional_sites": [["Ru", 0.3333, 0.6667, 0.6399], ["Ru", 0.6667, 0.3333, 0.1399], ["Ru", 0.6667, 0.3333, 0.3601], ["Ru", 0.3333, 0.6667, 0.8601], ["B", 0.3333, 0.6667, 0.25], ["B", 0.6667, 0.3333, 0.75], ["B", 0.3333, 0.6667, 0.0308], ["B", 0.6667, 0.3333, 0.5308], ["B", 0.6667, 0.3333, 0.9692], ["B", 0.3333, 0.6667, 0.4692]]}, "largest_difference_from_a_fuller_solution_on_the_Cartesian_axes_at_5_to_20_nm_percent": {"r²SCAN": 1.9, "PBEsol": 1.7, "RPBE": 2.0, "r²SCAN with spin–orbit coupling": 1.9}, "widths_nm": [2, 3, 4, 5, 7, 10, 15, 20, 30, 50], "mean_resistivity_uohm_cm": {"r²SCAN": {"bulk": 5.53, "film": [39.6, 29.3, 24.0, 20.6, 16.6, 13.5, 10.9, 9.56, 8.18, 7.06], "line": [85.9, 59.3, 46.0, 37.9, 28.7, 21.7, 16.2, 13.5, 10.7, 8.53]}, "PBEsol": {"bulk": 5.55, "film": [39.7, 29.4, 24.0, 20.7, 16.6, 13.5, 10.9, 9.57, 8.19, 7.07], "line": [85.6, 59.1, 45.8, 37.8, 28.6, 21.7, 16.2, 13.5, 10.7, 8.54]}, "RPBE": {"bulk": 6.05, "film": [40.8, 30.3, 24.8, 21.4, 17.3, 14.1, 11.5, 10.1, 8.72, 7.58], "line": [87.5, 60.6, 47.0, 38.9, 29.5, 22.4, 16.9, 14.1, 11.3, 9.07]}, "r²SCAN with spin–orbit coupling": {"bulk": 5.64, "film": [40.1, 29.7, 24.3, 20.9, 16.8, 13.6, 11.0, 9.69, 8.3, 7.17], "line": [86.5, 59.8, 46.3, 38.2, 28.9, 21.9, 16.4, 13.6, 10.9, 8.65]}}, "least_and_most_of_the_orientations_tried_in_r²SCAN_uohm_cm": {"film": {"5 nm": [8.07, 34.0], "10 nm": [6.25, 20.9], "20 nm": [5.25, 13.8]}, "line": {"5 nm": [18.0, 49.9], "10 nm": [11.4, 27.8], "20 nm": [7.99, 16.8]}}, "by_top_face_in_r²SCAN_uohm_cm": {"(0001), with the current along [11-20]": {"film": {"5 nm": 8.07, "10 nm": 6.25, "20 nm": 5.25}, "line": {"5 nm": 18.0, "10 nm": 11.4, "20 nm": 7.99}}, "(0001), with the current at right angles to [11-20]": {"film": {"5 nm": 8.07, "10 nm": 6.25, "20 nm": 5.25}, "line": {"5 nm": 28.9, "10 nm": 16.4, "20 nm": 10.1}}, "(10-10), with the current along [-12-10]": {"film": {"5 nm": 12.3, "10 nm": 8.82, "20 nm": 6.81}, "line": {"5 nm": 18.0, "10 nm": 11.4, "20 nm": 7.99}}, "(10-10), with the current at right angles to [-12-10]": {"film": {"5 nm": 14.1, "10 nm": 11.6, "20 nm": 9.99}, "line": {"5 nm": 21.1, "10 nm": 15.2, "20 nm": 11.9}}, "(11-20), with the current along [1-100]": {"film": {"5 nm": 24.7, "10 nm": 14.4, "20 nm": 9.13}, "line": {"5 nm": 28.9, "10 nm": 16.4, "20 nm": 10.1}}, "(11-20), with the current at right angles to [1-100]": {"film": {"5 nm": 15.7, "10 nm": 12.2, "20 nm": 10.2}, "line": {"5 nm": 21.1, "10 nm": 15.2, "20 nm": 11.9}}, "(10-11), with the current along [-12-10]": {"film": {"5 nm": 12.5, "10 nm": 8.87, "20 nm": 6.81}, "line": {"5 nm": 18.1, "10 nm": 11.5, "20 nm": 8.01}}, "(10-11), with the current at right angles to [-12-10]": {"film": {"5 nm": 21.3, "10 nm": 14.8, "20 nm": 11.3}, "line": {"5 nm": 29.9, "10 nm": 18.9, "20 nm": 13.4}}}, "mean_resistivity_of_a_10_nm_line": {"range_across_methods_as_percent_of_their_mean": 3.5, "over_copper's_in_the_same_functional": {"r²SCAN": 2.67, "PBEsol": 2.7, "RPBE": 2.58, "r²SCAN with spin–orbit coupling": 2.7}}, "mean_resistivity_of_a_5_nm_line": {"range_across_methods_as_percent_of_their_mean": 2.8, "over_copper's_in_the_same_functional": {"r²SCAN": 2.61, "PBEsol": 2.64, "RPBE": 2.52, "r²SCAN with spin–orbit coupling": 2.64}}, "run_times": ["r²SCAN relaxation of the crystal, with a search for lower electronic states, in the DFT code (10 atoms): 98 s on 32 vCPUs (AMD EPYC 9755).", "PBEsol relaxation of the crystal, with a search for lower electronic states, in the DFT code (10 atoms): 81 s on 32 vCPUs (Intel Xeon).", "RPBE relaxation of the crystal, with a search for lower electronic states, in the DFT code (10 atoms): 45 s on 32 vCPUs (Intel Xeon).", "r²SCAN phonons and phonon-limited resistivity, in the DFT code (10 atoms): 73 s on one H100.", "PBEsol phonons and phonon-limited resistivity, in the DFT code (10 atoms): 78 s on one H100.", "RPBE phonons and phonon-limited resistivity, in the DFT code (10 atoms): 71 s on one H100.", "r²SCAN with spin–orbit coupling phonons and phonon-limited resistivity, in the DFT code (10 atoms): 4,947 s on 32 vCPUs (AMD EPYC)."]}